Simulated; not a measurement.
{"formula": "Cu2Mn2O7", "space_group": "C2/c", "property": "refractive index and optical absorption", "method": {"name": "r²SCAN+U by independent particles, moved to HSE06's gap, without excitons, local fields, phonons or spin–orbit coupling", "program": "dft", "known_error": "We have no test on magnets, and in our tests on 54 other crystals with direct gaps over 1.2 eV, it missed the refractive index measured below the gap by 3% on average."}, "notes": ["HSE06 can hold up moments and open a false gap in a compound that is really a metal, as many with one d electron or a mixed valence are.", "The onsets share the error of HSE06's gap. In our tests on 44 magnetic insulators of 3d metals, HSE06 missed the measured gap, mostly an edge of absorption, by 0.7 eV on average, and was usually too wide.", "The remaining notes are on the crystal's structure and ground state.", "r²SCAN binds monovalent Cu in oxides too weakly against divalent Cu and the metal, by about 0.1 eV for each Cu atom in our test against measurement. So it makes Cu₂O unstable against CuO and Cu, though the real one is stable.", "r²SCAN+U can choose the wrong magnetic order, or give one to a crystal that really has none."], "caution": "Some of these results are doubtful; see the notes after them.", "structure": {"cell": {"a": 7.21, "b": 8.093, "c": 9.906, "beta": 110.75}, "sites": [["Cu", "8f", 0.2058, 0.0705, 0.4905], ["Mn", "8f", 0.2444, 0.26, 0.7948], ["O", "4e", 0, 0.6757, 0.25], ["O", "8f", 0.1262, 0.0829, 0.1057], ["O", "8f", 0.2146, 0.2558, 0.3655], ["O", "8f", 0.2946, 0.0871, 0.8864]], "relaxed_in": "r²SCAN+U (U = 1.7 eV on Mn)", "starting_structure": "a guess, made by putting other elements into another crystal's structure, and relaxing or resizing it with learned potentials"}, "values": {"refractive_index_at_long_wavelengths": 2.51, "electronic_permittivity": 6.31, "refractive_index_at_589_nm": 2.78, "refractive_index_at_589_nm_by_polarisation": {"perpendicular to the bc plane": 2.32, "along c": 2.93, "along b": 3.05}, "birefringence_at_long_wavelengths": 0.551, "birefringence_at_589_nm": 0.735, "abbe_number": null, "onset_of_direct_absorption_at_1_per_μm_eV": 2.58, "onset_above_band_gap_eV": 0.07, "onset_of_direct_absorption_at_10_per_μm_eV": 2.94, "direct_absorption_at_589_nm_per_μm": 0, "efficiency_of_an_ideal_solar_cell_0.5_μm_thick_by_direct_absorption_percent": 10.9}, "ground_state": {"method": "r²SCAN+U", "program": "dft", "energy_above_hull_meV_per_atom": 233, "magnetic_order": "antiferromagnetic"}, "notes_on_the_results": {"notes": ["Every transition is moved up by 1.93 eV, which makes the least direct gap 2.52 eV, as in HSE06. That is also its band gap, to within 0.02 eV.", "The transition across r²SCAN+U's least direct gap is forbidden or nearly so: its Kane energy 2|p|²/m is under 0.01 eV. The first transition at that point whose mean Kane energy is 1 eV or more lies 2.68 eV higher.", "Some polarisation reaches 1 per μm at 2.56 eV, and at 2.71 eV all of them do, a spread of 0.14 eV. The first polarisation lies along b and the last at 52° from c, 90° apart.", "Up to 10 eV, the mean ε₂, smoothed by 0.1 eV, has peaks of 8.1 at 3.3 eV, 7.9 at 4.7 eV and 3.3 at 9.3 eV.", "The mean index rises by 0.3933 from 656 to 486 nm, for an Abbe number of 4.5, which doesn't count, since the crystal absorbs at or near those wavelengths.", "Sunlight (AM1.5G) offers 6.1 mA/cm² above the band gap of 2.51 eV, of which a film 500 nm thick on a mirror, with no reflection at its front, absorbs 5.4. With only the radiative loss of a perfect absorber with that gap, a film's efficiency would be 10.9%. That is as uncertain as the absorption near the edge.", "The shift exceeds the gap that it corrects, so the strength of the absorption near the edge is uncertain. Where that absorption is strong, the index is uncertain too, even at long wavelengths. In a magnet one shift for all transitions is crude, and those within an ion's own shell, which colour many such crystals, are missing.", "The remaining notes are on the crystal's structure and ground state.", "The crystal has moments on Cu, which has no U, and in our tests on such compounds the gap in r²SCAN+U was typically a third of HSE06's."]}, "run_times": {"this_property": ["HSE06 single point with band energies (44 atoms, 20 k-points, bands at 7 k-points, spin-polarised): 84 s on 32 vCPUs (AMD EPYC).", "r²SCAN+U single point with independent-particle optics (44 atoms, 72 k-points, 36-point k-mesh for the optics, 381 bands, k·p interpolation between the k-points, spin-polarised): 3.8 min on 16 vCPUs (AMD EPYC).", "r²SCAN+U single point with independent-particle optics (44 atoms, 72 k-points, 1 k-point for the optics, 95 empty bands, spin-polarised): 96 s on 16 vCPUs (AMD EPYC).", "Together these used 2.2 vCPU-hours."]}}